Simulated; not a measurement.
{"formula": "Fe(NH3)2PO4", "space_group": "P2_1/c", "property": "electric field gradients and quadrupole couplings", "method": {"name": "r²SCAN+U (U = 2.5 eV on Fe)", "program": "dft", "known_error": "In our tests on 74 crystals, none a known magnet or with a U, 83 quadrupole couplings lay typically 10% from the measured ones, but small ones can be far off, and in four salts with nearly degenerate d orbitals Fe's Mössbauer splittings were mostly 1.6 to 3 times too large."}, "notes": ["The gradients are for atoms at rest. Vzz is the tensor's principal value of largest size. A coupling is the size of eQVzz/h, for the isotope's tabulated quadrupole moment Q (Stone, IAEA, INDC(NDS)-0833, 2021). A site's number counts its element's sites in the structure's order.", "The gradients are those of the magnetic state, whose order, uneven filling of the orbitals or slight distortion can give a site a gradient or an asymmetry that the structure's symmetry forbids. Where it makes a site's atoms differ, the largest is given. An NQR line leaves out the hyperfine field of that order, which would split it.", "Our tests had no ²H, and no ¹⁴N in a molecule. Where water or a CH₃, NH₃ or NH₄ group turns, a measured coupling is an average, and can be far smaller.", "The remaining notes are on the crystal's structure and ground state.", "In our tests on oxides, the gap in r²SCAN with a U missed measured ones by 0.5 eV on average, and was about as often too wide as too narrow.", "r²SCAN+U can choose the wrong magnetic order, or give one to a crystal that really has none."], "caution": "Some of these results are doubtful; see the notes after them.", "values": {"sites": {"Fe": {"Vzz_1e21_V_per_m2": 1.04, "asymmetry": 0.37}, "P": {"Vzz_1e21_V_per_m2": 0.34, "asymmetry": 0.93}, "O1": {"Vzz_1e21_V_per_m2": 9.57, "asymmetry": 0.23, "isotope": "17O", "quadrupole_coupling_size_MHz": 5.92, "highest_NQR_line_MHz": 1.76}, "O2": {"Vzz_1e21_V_per_m2": 9.06, "asymmetry": 0.33, "isotope": "17O", "quadrupole_coupling_size_MHz": 5.61, "highest_NQR_line_MHz": 1.65}, "O3": {"Vzz_1e21_V_per_m2": 9.32, "asymmetry": 0.23, "isotope": "17O", "quadrupole_coupling_size_MHz": 5.77, "highest_NQR_line_MHz": 1.71}, "O4": {"Vzz_1e21_V_per_m2": 9.5, "asymmetry": 0.19, "isotope": "17O", "quadrupole_coupling_size_MHz": 5.88, "highest_NQR_line_MHz": 1.75}, "N1": {"Vzz_1e21_V_per_m2": -5.55, "asymmetry": 0.14, "Vzz_axis": "at 71° to the line to its nearest atom, an H", "isotope": "14N", "quadrupole_coupling_size_MHz": 2.74, "highest_NQR_line_MHz": 2.15}, "N2": {"Vzz_1e21_V_per_m2": -5.16, "asymmetry": 0.18, "Vzz_axis": "at 68° to the line to its nearest atom, an H", "isotope": "14N", "quadrupole_coupling_size_MHz": 2.55, "highest_NQR_line_MHz": 2.03}, "H1": {"Vzz_1e21_V_per_m2": 3.26, "asymmetry": 0.11, "isotope": "2H", "quadrupole_coupling_size_MHz": 0.225, "highest_NQR_line_MHz": 0.175}, "H2": {"Vzz_1e21_V_per_m2": 3.37, "asymmetry": 0.09, "isotope": "2H", "quadrupole_coupling_size_MHz": 0.233, "highest_NQR_line_MHz": 0.18}, "H3": {"Vzz_1e21_V_per_m2": 3.3, "asymmetry": 0.08, "isotope": "2H", "quadrupole_coupling_size_MHz": 0.228, "highest_NQR_line_MHz": 0.176}, "H4": {"Vzz_1e21_V_per_m2": 3.49, "asymmetry": 0.08, "isotope": "2H", "quadrupole_coupling_size_MHz": 0.241, "highest_NQR_line_MHz": 0.186}, "H5": {"Vzz_1e21_V_per_m2": 3.58, "asymmetry": 0.08, "isotope": "2H", "quadrupole_coupling_size_MHz": 0.247, "highest_NQR_line_MHz": 0.19}, "H6": {"Vzz_1e21_V_per_m2": 3.17, "asymmetry": 0.08, "isotope": "2H", "quadrupole_coupling_size_MHz": 0.219, "highest_NQR_line_MHz": 0.169}}}, "structure": {"cell": {"a": 6.386, "b": 10.148, "c": 9.637, "beta": 128.25}, "sites": [["Fe", "4e", 0.1656, 0.1581, 0.4115], ["P", "4e", 0.209, 0.6619, 0.9592], ["O", "4e", 0.0603, 0.7187, 0.3379], ["O", "4e", 0.126, 0.5353, 0.8468], ["O", "4e", 0.1469, 0.6501, 0.0899], ["O", "4e", 0.4879, 0.1819, 0.4261], ["N", "4e", 0.2336, 0.1439, 0.0126], ["N", "4e", 0.4171, 0.1034, 0.687], ["H", "4e", 0.1444, 0.0778, 0.9111], ["H", "4e", 0.156, 0.1358, 0.0781], ["H", "4e", 0.3261, 0.025, 0.6956], ["H", "4e", 0.4025, 0.5733, 0.7751], ["H", "4e", 0.4328, 0.127, 0.0995], ["H", "4e", 0.4441, 0.1761, 0.77]], "relaxed_in": "r²SCAN+U (U = 2.5 eV on Fe)", "starting_structure": "a calculated one from the Materials Project"}, "ground_state": {"method": "r²SCAN+U", "program": "dft", "energy_above_hull_meV_per_atom": 0, "magnetic_order": "antiferromagnetic"}, "notes_on_the_results": {"notes": ["By Löwdin's projections, N1's p orbital along the axis of Vzz holds 1.71 electrons, and the two across it 1.35 each on average; N2's p orbital along the axis of Vzz holds 1.70 electrons, and the two across it 1.35 each on average. These counts move charge from anions to cations, so they compare only between sites with like neighbours, and to about 0.03 electron. In our tests such counts followed large changes of a gradient, but not always those of about 10%.", "Where the asymmetry is near 1, Vzz's sign and axis say little."]}, "run_times": {"this_property": ["r²SCAN+U single point with electric field gradients (112 atoms, 40 k-points, spin-polarised): 2.6 min on 16 vCPUs (AMD EPYC).", "r²SCAN+U single point (112 atoms, 40 k-points, spin-polarised): 4.2 min on 16 vCPUs (AMD EPYC).", "Together these used 1.8 vCPU-hours."]}}